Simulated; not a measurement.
{"formula": "K2P2S6", "space_group": "Immm", "property": "phonon spectrum", "method": {"name": "harmonic phonons by finite displacements in r²SCAN+rVV10", "program": "Our DFT code for the forces and phonopy 4.13 for the interpolation, with our own scripts for the force constants and sums", "known_error": "In our tests of r²SCAN, 11 of 136 crystals with a measured structure had an imaginary mode, and in 7 crystals whose lowest mode was at 20i to 73i cm⁻¹, VASP's lay within 9 cm⁻¹ of it."}, "notes": ["The LO–TO splitting is from Born charges and ε∞ found by perturbation theory in our DFT code with r²SCAN.", "The optical frequencies at Γ are without the shift of the longitudinal modes.", "The zone's boundary is listed only where a wave doubles the cell.", "A negative frequency is an imaginary one.", "Wavevectors q are in the reciprocal axes of the conventional cell.", "The remaining notes are on the crystal's structure and ground state.", "The gap in r²SCAN+rVV10 is typically 20 to 30% too narrow, by our tests."], "caution": "Some of these results are doubtful; see the notes after them.", "values": {"has_imaginary_modes": true, "most_imaginary_frequency_cm-1": -15, "most_imaginary_at": "q = (0, 0, 2/3)", "highest_frequency_cm-1": 698, "optical_frequencies_at_gamma_cm-1": [24, 39, 64, 73, 87, 89, 98, 99, 103, 108, 108, 167, 180, 195, 195, 232, 252, 255, 310, 342, 392, 417, 530, 542, 607, 661, 667], "highest_longitudinal_frequency_at_gamma_cm-1": 698, "frequencies_at_zone_boundary_cm-1": {"q = (0, 0, 1)": [-8, 34, 44, 50, 62, 64, 70, 90, 90, 102, 106, 113, 121, 138, 163, 174, 195, 201, 236, 248, 254, 313, 344, 396, 414, 518, 567, 622, 644, 669], "q = (0, 1/2, 1/2)": [-6, 31, 36, 43, 65, 69, 74, 88, 95, 98, 100, 100, 113, 128, 166, 171, 198, 198, 238, 250, 253, 309, 344, 398, 415, 522, 569, 612, 656, 662], "q = (1/2, 1/2, 0)": [35, 53, 60, 63, 77, 84, 84, 95, 95, 98, 103, 104, 106, 130, 161, 173, 194, 206, 222, 250, 258, 303, 342, 387, 414, 522, 538, 607, 665, 681], "q = (1/2, 0, 1/2)": [44, 50, 53, 67, 73, 83, 85, 91, 91, 92, 93, 111, 115, 134, 157, 172, 194, 210, 225, 251, 257, 303, 342, 389, 414, 522, 545, 606, 672, 685]}, "dispersion_cm-1": {"(ζ, 0, 0)": {"ζ = 0": [0, 0, 0, 24, 43, 64, 73, 87, 89, 98, 99, 108, 108, 120, 167, 180, 195, 195, 232, 252, 256, 310, 342, 392, 417, 530, 542, 607, 667, 698], "ζ = 1/2*": [39, 43, 57, 60, 77, 83, 84, 87, 91, 97, 103, 109, 115, 131, 162, 172, 196, 205, 224, 251, 257, 304, 342, 386, 414, 522, 540, 609, 669, 686], "ζ = 1": [-8, 34, 44, 50, 62, 64, 70, 90, 90, 102, 106, 113, 121, 138, 163, 174, 195, 201, 236, 248, 254, 313, 344, 396, 414, 518, 567, 622, 644, 669]}, "(0, ζ, 0)": {"ζ = 0": [0, 0, 0, 24, 39, 64, 73, 89, 98, 99, 103, 108, 108, 109, 167, 180, 195, 197, 232, 252, 255, 310, 342, 392, 417, 535, 542, 607, 661, 667], "ζ = 1/2*": [20, 32, 34, 34, 60, 68, 70, 93, 96, 97, 101, 106, 117, 125, 170, 172, 194, 200, 232, 252, 253, 311, 342, 397, 415, 526, 552, 612, 652, 663], "ζ = 11/12*": [-8, 34, 44, 51, 60, 65, 71, 90, 90, 102, 106, 113, 121, 138, 163, 174, 195, 201, 236, 248, 253, 312, 344, 396, 414, 518, 567, 622, 645, 668], "ζ = 1": [-8, 34, 44, 50, 62, 64, 70, 90, 90, 102, 106, 113, 121, 138, 163, 174, 195, 201, 236, 248, 254, 313, 344, 396, 414, 518, 567, 622, 644, 669]}, "(0, 0, ζ)": {"ζ = 0": [0, 0, 0, 24, 39, 64, 73, 87, 89, 99, 103, 108, 108, 114, 167, 180, 195, 195, 235, 252, 255, 310, 342, 406, 417, 530, 594, 607, 661, 667], "ζ = 1/2*": [-12, 26, 36, 44, 50, 64, 69, 91, 92, 96, 99, 106, 119, 124, 166, 173, 198, 199, 240, 249, 252, 309, 343, 400, 415, 525, 575, 620, 654, 671], "ζ = 7/12*": [-12, 30, 43, 46, 46, 65, 70, 91, 94, 98, 98, 107, 120, 127, 167, 171, 198, 199, 240, 248, 252, 309, 344, 399, 415, 523, 573, 621, 651, 670], "ζ = 1": [-8, 34, 44, 50, 62, 64, 70, 90, 90, 102, 106, 113, 121, 138, 163, 174, 195, 201, 236, 248, 254, 313, 344, 396, 414, 518, 567, 622, 644, 669]}}, "density_of_states": {"bin_width_cm-1": 40, "percent_of_modes": [4, 17, 22, 4, 10, 6, 7, 3, 3, 3, 3, 0, 0, 6, 1, 3, 6, 1], "percent_imaginary": 0.2}, "mean_frequency_cm-1": null, "zero_point_energy_meV_per_atom": null, "vibrational_entropy_J_per_K_mol_atoms": null, "isochoric_heat_capacity_J_per_K_mol_atoms": null}, "structure": {"cell": {"a": 6.828, "b": 8.12, "c": 9.082}, "sites": [["K", "4g", 0, 0.2581, 0], ["P", "4i", 0, 0, 0.3383], ["S", "4h", 0, 0.1926, 0.5], ["S", "8m", 0.2478, 0, 0.2267]], "relaxed_in": "r²SCAN+rVV10", "starting_structure": "a calculated one from the Materials Project"}, "ground_state": {"method": "r²SCAN+rVV10", "program": "our DFT code", "energy_above_hull_meV_per_atom": 0, "magnetic_order": "none"}, "notes_on_the_results": {"notes": ["The force constants are from frozen waves at 5 distinct wavevectors, on a superlattice that is at least 13 Å across. One more wave was calculated, where the interpolation was imaginary.", "There are imaginary modes at 3 of the 6 wavevectors that were calculated. The lowest calculated mode is 15i cm⁻¹ at q = (0, 0, 2/3). It has 75% of its kinetic energy on S and 23% on K. S moves furthest. So the crystal would probably distort at 0 K, unless zero-point motion prevents it. Heat can make such a structure stable, which harmonic phonons can't show.", "The sums over the modes don't count as values, since they need every mode to be real. With every imaginary mode, which is 0.2% of all, taken as a real one of the same size, the sums over the zone give a mean frequency of 236 cm⁻¹, a zero-point energy of 43.8 meV per atom, and at 298 K an entropy of 32.7 and a heat capacity of 21.5 J/(K·mol of atoms). The lowest gap in the spectrum runs from 138 to 156 cm⁻¹.", "The dispersion's lines are in the reciprocal axes of the conventional cell, and run from Γ up to the wave that doubles the primitive cell. A point with * is interpolated, which is least sure for the lowest branches, and can make a real mode imaginary. At ζ = 0 the longitudinal modes have their shift for that direction. Here the interpolation may well make the lowest modes too soft."]}, "run_times": {"this_property": ["Our DFT code, r²SCAN+rVV10 single point, 2 runs (10 atoms): 10 s (108 k-points) and 13 s (128 k-points) on 4 vCPUs (AMD EPYC).", "Our DFT code, r²SCAN+rVV10 single point, 52 runs: from 6 s (10 atoms, 128 k-points) to 24 s (30 atoms, 36 k-points) on 16 vCPUs (AMD EPYC), summing to 14 min.", "Our DFT code, r²SCAN DFPT permittivity and Born charges with their ground state (10 atoms, 72 k-points, further k-points of its own for the field's response): 21 s on 16 vCPUs (AMD EPYC).", "phonopy, phonon spectrum and thermal properties from given force constants (10 atoms): 4 s on 4 vCPUs (AMD EPYC).", "phonopy, phonon density of states from given force constants (10 atoms): 2 s on 4 vCPUs (AMD EPYC).", "phonopy, phonon dispersion from given force constants (10 atoms): 2 s on 4 vCPUs (AMD EPYC).", "Together these used 3.8 vCPU-hours."]}}